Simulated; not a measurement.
{"formula": "BaLa2In2S7", "space_group": "Pbam", "property": "relaxed structure and ground state", "method": {"name": "r²SCAN", "program": "VASP 6.6.1", "in_general": "The crystal is relaxed with density functional theory in VASP, a plane-wave PAW code, using r²SCAN, a meta-GGA functional, with spin. DFT starts from a learned potential's guess (PET-MAD or PET-OMat) where that lies near the starting structure, and from the starting structure too where the guess goes far. A few collinear magnetic orders are tried wherever a moment survives, and the relaxation keeps the starting symmetry unless such an order lowers it. All this is at 0 K, for perfectly ordered crystals, without zero-point energy, spin–orbit coupling, a Hubbard U or long-range dispersion forces. VASP gives the energies, forces and stresses, and our own optimiser moves the atoms and the cell, with the stress corrected for the finite cutoff."}, "values": {"volume_Å3_per_atom": 24.87, "density_g_per_cm3": 4.84, "formation_energy_eV_per_atom": -1.836, "cohesive_energy_eV_per_atom": 4.77, "band_gap_eV": 1.77, "least_direct_gap_eV": 1.77, "magnetic_order": "none"}, "structure": {"cell": {"a": 11.678, "b": 12.504, "c": 4.088}, "sites": [["Ba", "2a", 0, 0, 0], ["La", "4g", 0.1194, 0.3554, 0], ["In", "4h", 0.2088, 0.6213, 0.5], ["S", "2d", 0, 0.5, 0.5], ["S", "4g", 0.1402, 0.7141, 0], ["S", "4h", 0.0861, 0.1946, 0.5], ["S", "4h", 0.2137, 0.9374, 0.5]], "relaxed_in": "r²SCAN", "starting_structure": "a calculated one from the Open Quantum Materials Database", "before_relaxation": {"space_group": "Pbam", "cell": {"a": 11.69, "b": 12.489, "c": 4.09}, "sites": [["Ba", "2a", 0, 0, 0], ["La", "4g", 0.1188, 0.3562, 0], ["In", "4h", 0.2098, 0.622, 0.5], ["S", "2d", 0, 0.5, 0.5], ["S", "4g", 0.1402, 0.7166, 0], ["S", "4h", 0.0841, 0.1959, 0.5], ["S", "4h", 0.2139, 0.9366, 0.5]]}}, "notes_on_the_results": {"notes": ["Relaxed BaLa₂In₂S₇: space group Pbam, 24 atoms in the primitive cell, 24.87 Å³ per atom, 4.84 g/cm³", "Neighbours: Ba has 10 S (4 at 3.32, 4 at 3.33 and 2 at 3.93 Å). La has 8 S at 2.89 to 3.32 Å. In has 5 S (4 at 2.47 to 2.56 and 1 at 2.87 Å). S1 has 2 In at 2.87 Å and 4 La at 3.06 Å. S2 has 2 In at 2.48 Å (111° apart), 2 La at 3.15 and 3.32 Å and 1 Ba at 3.93 Å. S3 and S4 have 1 In at 2.47 to 2.56 Å, 2 La at 2.89 to 3.01 Å and 2 Ba at 3.32 to 3.33 Å.", "Formation energy: −1.836 eV per atom, from bcc Ba (space group Im-3m), double hcp La (space group P6_3/mmc), tetragonal In (space group I4/mmm) and orthorhombic S₈ (space group Fddd).", "Magnetism: no moments survive from a start with parallel spins.", "Band gap (r²SCAN): 1.77 eV, direct, at Γ."]}, "run_times": {"this_calculation": ["The learned potential PET-MAD, first guess at the structure, which DFT may not use (24 atoms): 12 s on 4 vCPUs (AMD EPYC).", "VASP, r²SCAN single point (24 atoms, 12 k-points, spin-polarised, light settings): 27 min on 4 vCPUs (AMD EPYC).", "VASP, r²SCAN single point (24 atoms, 40 k-points): 8.6 min on 16 vCPUs (AMD EPYC).", "The learned potential PET-OMat, finite-difference Hessian to precondition DFT's relaxation (24 atoms): 11 s on 4 vCPUs (AMD EPYC).", "VASP, r²SCAN relaxation (24 atoms, 12 k-points, 6 steps): 25 min on 16 vCPUs (Intel Xeon).", "VASP, r²SCAN single point with band energies (24 atoms, 20 k-points, bands at 58 k-points): 32 min on 16 vCPUs (Intel Xeon).", "Together these used 19 vCPU-hours."]}}